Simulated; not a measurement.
{"material": "amorphous SiO₂/largely crystalline HfO₂ with an oxide layer of 50% Ce and 50% Nb", "family": "dipole layers between amorphous silica and largely crystalline hafnia", "design": {"dopant": "Nb", "codopant": "Ce", "share": 50}, "added_cations_1e14_per_cm2": {"Ce": 3.63, "Nb": 3.63}, "method": "Learned potentials made this structure. NEP89 quenched the two films, and PET-MAD relaxed them, and then, with every mass set to 25 u, melted the middle of the stack at 5000 K, held it at 3200 K for 4.5 ps, cooled it to 1400 K in 9 ps and then to 100 K, and relaxed it. r²SCAN at 500 eV (PAW, Γ point, dipole correction) then relaxed it for up to 12 steps, towards 0.12 eV/Å. Atoms tagged 0 stayed where the potentials put them, and those tagged 2 moved as one body. The undoped stacks' and crystalline oxides' values were calculated beforehand in the DFT code, with the same PAW files. A threshold shift is the vacuum step of a blank, which is the same stack with a layer of HfO₂, less this stack's.", "check_against_measurements": "This method missed its check: for six elements, differences between mean shifts were 0.32 V off, where 0.25 was allowed and predicting no change gives 0.44. That supports a large change's direction, and not its size. The other quantities are unchecked. No measured shift was compared for Ce. No measured shift was compared for Nb.", "limits": "There is no silicon channel, gate metal or fixed charge, and the layer was put at the interface by hand. The potentials have no explicit long-range electrostatics. PET-MAD's energies favour large dipoles more than r²SCAN's do, so it probably exaggerates differences between layers. The slab's free faces can set its gap. The melt's height is fixed by an assumed volume for each oxide, which the added thickness mostly repeats.", "note": "This is one small glass. Its step scatters from glass to glass by 0.6 to 1.2 V, depending on the layer, so only the mean of many is a prediction. A state's shares are as the DFT code divides it among the atoms, and another division would give other shares.", "zero_of_the_shifts": "The blank only adds HfO₂ to HfO₂, which should shift nothing, yet its vacuum step lies 0.26 ± 0.05 V from that of the stack with no layer, for an unknown cause. So the zero of these shifts is unsure by about that much, and those from the blank were mostly more negative than the measured ones.", "threshold_shift_of_all_cells_V": {"mean": -0.477, "standard_error": 0.052, "cells": 123, "mean_from_the_stack_with_no_layer": -0.204}, "r2SCAN": {"vacuum_step_hafnia_less_silica_eV": -0.594, "slab_gap_eV": 1.176, "highest_filled_state_shares": {"O": 0.95, "Si": 0.0, "Hf": 0.05, "Ce": 0.0, "Nb": 0.0}, "lowest_empty_state_shares": {"O": 0.03, "Si": 0.0, "Hf": 0.0, "Ce": 0.96, "Nb": 0.0}, "threshold_shift_V": -0.372, "largest_force_left_eV_per_angstrom": 0.044, "dopants": {"Ce": {"effective_coordination_number": 4.62, "oxygen_bond_angstrom": 2.2, "share_of_its_oxygens_on_Si": 0.29, "share_of_its_oxygens_on_Hf": 0.52}, "Nb": {"effective_coordination_number": 4.95, "oxygen_bond_angstrom": 1.935, "share_of_its_oxygens_on_Si": 0.25, "share_of_its_oxygens_on_Hf": 0.6}}, "Si_O_Si_bridges": 43, "oxygens_on_one_Si": 10, "O_O_bonds": 0}, "HSE06_on_that_structure": {"vacuum_step_hafnia_less_silica_eV": -0.618, "slab_gap_eV": 2.737}, "structure_from_the_learned_potentials": {"cell_angstrom": [10.5, 10.5, 30.0], "elements": "O Si Si Si O O O Si O O O O O O O Si O O Si Si O O Si O O Si O O Si O Si O Si O Si O O O Si O O O O O Si Si O O O Si O O O O Si O O Si O O O O O Si O Si O Si Si Si O O O O Hf O O O Hf Hf O Hf O Hf Hf O O Hf O O O O Hf O O O O Hf Hf O O O Hf O O Hf O O O O Hf O Hf Hf O O Hf Hf Hf O O O O O O O O O Hf O O Hf Hf Hf Hf O O O O Hf O O O O O O O O Ce Ce Nb Nb O O O O O O Ce O O O O O O O O Nb Ce Nb", "tags": "00010101100101010011101101110001011110000001000010010101011110101100010112121211111222221212111212222222112122211212121121221211112122121122211111111111111111111111111111", "positions_angstrom": [[7.743, 0.365, 5.765], [9.655, 6.299, 8.384], [7.18, 1.645, 6.64], [8.712, 7.183, 11.294], [1.966, 5.513, 5.968], [2.821, 3.815, 9.956], [10.245, 7.582, 7.599], [2.445, 9.315, 10.512], [0.626, 2.694, 10.848], [6.762, 8.245, 5.571], [7.498, 1.3, 8.218], [6.828, 9.821, 10.269], [8.402, 5.485, 7.734], [2.457, 3.143, 12.587], [0.429, 5.288, 8.306], [1.237, 10.288, 13.972], [3.124, 0.401, 6.992], [3.268, 7.054, 7.73], [5.533, 9.591, 11.245], [1.81, 3.759, 11.2], [4.959, 9.038, 14.847], [9.973, 4.476, 6.014], [5.693, 6.626, 11.345], [4.824, 5.791, 12.43], [5.882, 6.712, 7.558], [4.876, 4.89, 13.828], [5.604, 8.134, 11.978], [5.64, 0.317, 12.245], [1.796, 0.036, 7.862], [5.55, 1.588, 6.441], [4.544, 6.226, 8.316], [1.789, 7.959, 11.198], [3.195, 3.532, 8.408], [9.23, 6.9, 9.793], [1.054, 6.736, 12.085], [0.881, 1.363, 13.703], [8.264, 2.82, 15.249], [1.057, 1.199, 8.756], [6.973, 10.341, 8.767], [4.412, 6.795, 5.432], [4.245, 4.676, 7.934], [9.366, 8.758, 5.58], [4.045, 2.17, 8.517], [7.67, 9.547, 15.326], [7.913, 9.271, 6.16], [8.308, 4.665, 6.336], [7.144, 5.593, 5.533], [2.264, 9.379, 8.907], [1.394, 5.289, 11.434], [2.872, 6.86, 6.152], [5.365, 10.351, 8.409], [4.931, 6.461, 9.905], [7.734, 9.245, 7.809], [5.847, 5.752, 14.813], [6.051, 6.814, 5.946], [9.774, 0.412, 10.852], [7.751, 3.126, 6.31], [1.79, 2.655, 14.029], [1.808, 0.221, 11.059], [4.033, 9.461, 10.665], [7.189, 0.855, 17.178], [1.903, 3.441, 7.396], [9.937, 6.685, 12.216], [0.908, 4.65, 6.873], [5.212, 3.391, 13.439], [9.323, 10.082, 12.216], [0.64, 10.018, 6.891], [0.274, 8.526, 6.4], [4.538, 0.976, 7.559], [0.65, 1.146, 10.358], [1.712, 7.989, 5.762], [0.099, 9.536, 13.08], [9.734, 0.208, 18.596], [2.372, 5.833, 22.747], [10.239, 2.278, 20.298], [10.345, 2.338, 22.54], [8.819, 1.062, 20.824], [2.373, 9.334, 22.75], [4.7, 2.023, 20.434], [4.936, 5.617, 20.483], [6.37, 4.176, 20.958], [0.003, 5.848, 20.427], [2.199, 7.312, 16.049], [3.839, 9.332, 24.147], [6.503, 0.589, 23.046], [7.618, 2.34, 22.748], [5.09, 5.838, 22.563], [6.503, 7.587, 23.046], [10.348, 5.602, 16.078], [5.134, 0.586, 24.52], [8.116, 4.719, 17.351], [7.949, 4.089, 24.564], [2.001, 9.496, 20.301], [9.598, 8.424, 16.976], [1.216, 4.181, 20.706], [7.616, 9.339, 22.751], [3.71, 2.348, 18.539], [3.838, 2.332, 24.148], [9.095, 2.337, 24.128], [10.388, 7.588, 24.495], [7.947, 0.59, 24.563], [10.344, 5.837, 22.54], [3.838, 5.832, 24.145], [5.09, 9.338, 22.564], [3.638, 8.344, 19.548], [5.344, 1.898, 17.187], [2.69, 7.582, 24.564], [8.726, 2.585, 18.707], [2.691, 4.082, 24.563], [5.134, 7.584, 24.521], [1.259, 0.583, 23.028], [3.257, 5.783, 19.312], [2.618, 7.218, 18.077], [1.259, 4.082, 23.026], [4.661, 0.007, 17.375], [2.69, 0.582, 24.568], [7.7, 4.245, 19.391], [9.095, 5.836, 24.128], [2.471, 3.868, 18.964], [0.76, 2.887, 18.435], [10.389, 4.084, 24.496], [1.156, 7.652, 20.9], [10.386, 0.587, 24.496], [5.134, 4.086, 24.522], [5.938, 7.436, 20.938], [5.091, 2.339, 22.565], [6.229, 0.571, 20.9], [0.683, 6.404, 18.547], [5.285, 9.246, 20.39], [8.742, 6.191, 19.439], [2.373, 2.331, 22.75], [9.195, 6.511, 17.482], [1.258, 7.584, 23.026], [9.094, 9.337, 24.128], [7.722, 0.738, 19.267], [7.618, 5.838, 22.749], [9.253, 4.103, 20.664], [5.968, 1.294, 15.154], [7.949, 7.587, 24.562], [6.503, 4.088, 23.046], [10.344, 9.337, 22.54], [3.717, 0.208, 20.496], [1.133, 0.707, 20.834], [6.223, 2.3, 19.047], [7.299, 6.356, 11.369], [7.305, 7.08, 16.857], [4.576, 6.978, 17.09], [8.463, 0.552, 13.203], [4.493, 1.359, 13.624], [9.694, 3.15, 16.638], [0.084, 9.898, 17.178], [5.934, 5.682, 16.801], [6.024, 5.441, 18.805], [2.753, 9.902, 13.507], [3.019, 2.166, 14.964], [5.392, 3.879, 16.681], [3.819, 3.81, 20.63], [1.547, 9.169, 18.331], [6.155, 9.185, 16.808], [0.911, 3.783, 14.745], [6.768, 9.389, 19.019], [2.368, 4.863, 17.064], [1.629, 6.828, 13.587], [8.55, 8.735, 11.725], [3.401, 5.2, 14.498], [1.18, 9.94, 15.546], [9.65, 0.884, 16.07], [1.691, 5.531, 15.49], [3.642, 7.859, 14.124], [7.956, 0.862, 15.056]]}, "structure_after_r2SCAN": {"cell_angstrom": [10.5, 10.5, 30.0], "elements": "O Si Si Si O O O Si O O O O O O O Si O O Si Si O O Si O O Si O O Si O Si O Si O Si O O O Si O O O O O Si Si O O O Si O O O O Si O O Si O O O O O Si O Si O Si Si Si O O O O Hf O O O Hf Hf O Hf O Hf Hf O O Hf O O O O Hf O O O O Hf Hf O O O Hf O O Hf O O O O Hf O Hf Hf O O Hf Hf Hf O O O O O O O O O Hf O O Hf Hf Hf Hf O O O O Hf O O O O O O O O Ce Ce Nb Nb O O O O O O Ce O O O O O O O O Nb Ce Nb", "tags": "00010101100101010011101101110001011110000001000010010101011110101100010112121211111222221212111212222222112122211212121121221211112122121122211111111111111111111111111111", "positions_angstrom": [[7.743, 0.365, 5.765], [9.655, 6.299, 8.384], [7.18, 1.645, 6.64], [8.824, 7.238, 11.317], [1.966, 5.513, 5.968], [2.86, 3.88, 9.939], [10.245, 7.582, 7.599], [2.491, 9.326, 10.504], [0.727, 2.731, 10.872], [6.762, 8.245, 5.571], [7.498, 1.3, 8.218], [6.858, 9.757, 10.245], [8.402, 5.485, 7.734], [2.651, 3.207, 12.545], [0.429, 5.288, 8.306], [1.46, 10.323, 13.878], [3.124, 0.401, 6.992], [3.268, 7.054, 7.73], [5.549, 9.586, 11.214], [1.903, 3.809, 11.217], [5.149, 9.284, 14.809], [9.973, 4.476, 6.014], [5.778, 6.651, 11.327], [5.019, 5.724, 12.396], [5.882, 6.712, 7.558], [5.144, 4.946, 13.848], [5.623, 8.151, 12.004], [5.631, 0.381, 12.124], [1.796, 0.036, 7.862], [5.55, 1.588, 6.441], [4.544, 6.226, 8.316], [1.831, 7.984, 11.191], [3.195, 3.532, 8.408], [9.316, 6.904, 9.815], [1.167, 6.783, 12.139], [1.11, 1.399, 13.633], [8.771, 2.921, 15.28], [1.057, 1.199, 8.756], [6.973, 10.341, 8.767], [4.412, 6.795, 5.432], [4.245, 4.676, 7.934], [9.366, 8.758, 5.58], [4.045, 2.17, 8.517], [8.142, 9.688, 15.502], [7.913, 9.271, 6.16], [8.308, 4.665, 6.336], [7.144, 5.593, 5.533], [2.264, 9.379, 8.907], [1.475, 5.325, 11.498], [2.872, 6.86, 6.152], [5.365, 10.351, 8.409], [4.978, 6.483, 9.901], [7.734, 9.245, 7.809], [6.082, 5.912, 14.788], [6.051, 6.814, 5.946], [9.859, 0.466, 10.871], [7.751, 3.126, 6.31], [2.036, 2.678, 13.973], [1.903, 0.259, 11.036], [4.085, 9.406, 10.594], [7.583, 1.08, 17.223], [1.903, 3.441, 7.396], [10.044, 6.75, 12.261], [0.908, 4.65, 6.873], [5.463, 3.416, 13.579], [9.461, 10.126, 12.235], [0.64, 10.018, 6.891], [0.274, 8.526, 6.4], [4.538, 0.976, 7.559], [0.732, 1.187, 10.371], [1.712, 7.989, 5.762], [0.262, 9.581, 13.059], [9.792, -0.158, 18.472], [2.82, 6.038, 22.782], [10.662, 2.489, 20.398], [10.793, 2.542, 22.575], [9.33, 1.131, 20.798], [2.821, 9.538, 22.784], [5.152, 2.234, 20.495], [5.375, 5.816, 20.502], [6.794, 4.392, 20.987], [0.389, 6.053, 20.464], [2.556, 7.33, 16.095], [4.286, 9.537, 24.182], [6.951, 0.794, 23.08], [8.066, 2.545, 22.783], [5.538, 6.043, 22.598], [6.951, 7.792, 23.08], [10.708, 5.564, 16.168], [5.581, 0.791, 24.555], [8.553, 4.776, 17.405], [8.396, 4.294, 24.599], [2.4, 9.703, 20.322], [10.234, 8.301, 16.679], [1.634, 4.408, 20.764], [8.063, 9.543, 22.785], [4.182, 2.557, 18.615], [4.286, 2.536, 24.182], [9.543, 2.542, 24.163], [10.835, 7.792, 24.53], [8.395, 0.795, 24.598], [10.792, 6.041, 22.575], [4.285, 6.037, 24.18], [5.538, 9.542, 22.599], [4.031, 8.549, 19.566], [5.788, 2.136, 17.256], [3.138, 7.786, 24.598], [9.203, 2.66, 18.771], [3.138, 4.287, 24.598], [5.582, 7.788, 24.555], [1.706, 0.787, 23.063], [3.712, 5.954, 19.271], [2.978, 7.406, 18.133], [1.706, 4.287, 23.06], [4.978, 0.298, 17.212], [3.138, 0.787, 24.603], [8.104, 4.355, 19.404], [9.543, 6.041, 24.162], [2.889, 4.034, 19.055], [1.22, 2.948, 18.575], [10.836, 4.289, 24.531], [1.58, 7.849, 20.91], [10.834, 0.792, 24.53], [5.582, 4.291, 24.556], [6.355, 7.63, 20.952], [5.539, 2.544, 22.599], [6.675, 0.75, 20.93], [1.125, 6.491, 18.582], [5.666, 9.437, 20.447], [9.145, 6.367, 19.442], [2.821, 2.536, 22.784], [9.563, 6.592, 17.482], [1.706, 7.788, 23.06], [9.542, 9.541, 24.163], [8.15, 0.841, 19.291], [8.065, 6.042, 22.783], [9.647, 4.294, 20.69], [6.434, 1.422, 15.183], [8.396, 7.792, 24.597], [6.951, 4.293, 23.081], [10.791, 9.542, 22.575], [4.138, 0.423, 20.528], [1.562, 0.913, 20.855], [6.684, 2.529, 19.108], [7.391, 6.448, 11.368], [7.7, 7.179, 16.813], [4.945, 7.194, 17.074], [8.647, 0.612, 13.245], [4.835, 1.323, 13.786], [10.17, 3.235, 16.741], [0.434, 9.886, 17.108], [6.281, 5.881, 16.793], [6.428, 5.593, 18.787], [2.95, 9.889, 13.347], [3.235, 2.143, 14.913], [5.784, 4.056, 16.651], [4.242, 4.017, 20.695], [1.916, 9.34, 18.346], [6.454, 9.394, 16.772], [1.212, 3.817, 14.743], [6.997, 9.585, 18.963], [2.716, 4.799, 17.068], [1.83, 6.899, 13.615], [8.667, 8.798, 11.734], [3.664, 5.256, 14.5], [1.537, 9.942, 15.44], [10.114, 0.995, 16.149], [2.032, 5.525, 15.543], [3.804, 8.01, 14.207], [8.363, 1.02, 15.123]]}, "run_times": ["melt and quench of 2 cells with the learned potential PET-MAD, 64 runs (170 atoms): 2,594 to 6,460 s each on 4 vCPUs (AMD EPYC, Intel Xeon).", "r²SCAN relaxation, 128 runs (170 atoms): 470 to 13,228 s each on 16 vCPUs (AMD EPYC, Intel Xeon).", "HSE06 single point, 4 runs (170 atoms): 803 to 1,091 s each on 16 vCPUs (AMD EPYC)."]}